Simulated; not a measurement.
{"formula": "Na3US4", "space_group": "Cmmm", "property": "magnetic ordering temperature, exchange couplings and magnons", "method": {"name": "r²SCAN fit to collinear orders' energies, with a classical Monte Carlo", "program": "The DFT code and UppASD 6.0.2", "known_error": "Our tests had too few crystals with such spins to give its error."}, "notes": ["The couplings are from the energies of collinear orders, with the relaxed crystal held. 16 runs were made, in cells of up to 32 atoms. The k-meshes have 16 to 36 points.", "The Curie–Weiss temperature is much rougher than an ordering temperature, and can have the wrong sign where couplings compete.", "With the same couplings, quantum spins S would have mean-field and Curie–Weiss temperatures (S + 1)/S times as large as these classical ones.", "The remaining notes are on the crystal's structure and ground state.", "A partly filled 5f shell has several states in r²SCAN, and a calculation can end in one that is up to 0.1 eV per atom above the lowest, with another gap and another ranking of the magnetic orders.", "The ground state's moments on uranium are the spins alone, without the orbital moments that spin–orbit coupling brings. The real moments on uranium, and their order, may be quite different, or they may vanish.", "r²SCAN puts the filled 5f levels of uranium too high and the empty ones too low, so the real gap may be much wider than r²SCAN's.", "With spin–orbit coupling a gap in r²SCAN is usually too narrow, so it needn't be nearer the real one than the gap without.", "r²SCAN can choose the wrong magnetic order, or give one to a crystal that really has none."], "caution": "Some of these results are doubtful; see the notes after them.", "structure": {"cell": {"a": 8.026, "b": 11.157, "c": 4.047}, "sites": [["Na", "2a", 0, 0, 0], ["Na", "4f", 0.25, 0.25, 0.5], ["U", "2b", 0.5, 0, 0], ["S", "4h", 0.2749, 0, 0.5], ["S", "4i", 0, 0.2735, 0]], "relaxed_in": "r²SCAN", "starting_structure": "a calculated one, made by putting other elements into a structure from the Materials Project or the Crystallography Open Database and relaxing it with the learned potential PET-OMat"}, "values": {"neel_temperature_K": null}, "ground_state": {"method": "r²SCAN", "program": "dft", "energy_above_hull_meV_per_atom": 27, "magnetic_order": "antiferromagnetic"}, "notes_on_the_results": {"notes": ["Those differ slightly, which adds to the error of any difference between the runs, and can by itself fail a check.", "Because of the f moments of U, none of the figures below is given as a value.", "They are fitted to E = −Σ J e·e over pairs of unit vectors, so a positive J favours parallel spins. There are 5 couplings, out to 8.1 Å, which take in those of longer bonds. The fit misses the energies by 0.05 meV per spin, where those energies span 5.4 meV per spin. The spins are U 1.0 μB, by the orders' net moments. Spin–orbit coupling is left out, and the functional describes the f moments of U badly, so what follows may be far from the truth.", "The chief couplings in meV, each with the first atom's number of such neighbours and how their spins lie: U–U −1.89 (2 at 4.05 Å, opposed), +0.18 (4 at 6.87 Å, parallel), −0.21 (8 at 7.97 Å, opposed), −0.07 (2 at 8.03 Å, parallel), −0.27 (2 at 8.09 Å, parallel).", "All of one atom's couplings add up to: U +5.49 meV. In such a sum each counts as positive where it favours this order. In the model, parallel spins lie 5.4 meV per spin above this order, with the structure held.", "In the model this order is stable against every small turn, so no spiral, canting or other order lies lower.", "In a classical Monte Carlo (UppASD) it orders at 14 K, against 21 K in mean field. The Curie–Weiss temperature is −21 K for these classical spins.", "Magnons, by UppASD's linear spin-wave theory without anisotropy: their band is 13 meV wide, and long waves travel at 6.1 km/s in the fastest direction and 3.8 in the slowest.", "The remaining notes are on the crystal's structure and ground state.", "The crystal lies 27 meV per atom above another structure of this formula, one from Alexandria in space group P2/c."]}, "run_times": {"this_property": ["r²SCAN single point, 10 runs (16 atoms, spin-polarised): from 8 s (3×3×3 k-mesh) to 14 s (30 k-points) on 4 vCPUs (AMD EPYC), summing to 2.0 min.", "r²SCAN single point, 5 runs (32 atoms, 16 k-points, spin-polarised): 10 to 15 s each on 16 vCPUs (Intel Xeon), summing to 64 s.", "r²SCAN single point (32 atoms, 16 k-points, spin-polarised): 45 s on 16 vCPUs (Intel Xeon).", "UppASD, classical Heisenberg Monte Carlo temperature scan with the model's ground state and spin waves (2 spins and 18 couplings per cell, supercells of some thousands of spins): 21 s on 16 vCPUs (AMD EPYC).", "Together these used 43 vCPU-minutes."]}}